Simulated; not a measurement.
{"formula": "Ba6Sb3O", "space_group": "Cmc2_1", "property": "Bader charges", "method": {"name": "r²SCAN+rVV10, with Bader's analysis of the density", "program": "our DFT code", "known_error": "In our tests on over 100 crystals, our DFT code's and VASP's mean charges of an element differed by 0.01 e in the median, and by about 0.3 e at most, in perchlorates, where our DFT code's match a calculation with all the electrons."}, "notes": ["Sites are numbered by element in the order of the structure's list, and are given only where an element's atoms differ by 0.05 e or more.", "A Bader charge is not an oxidation state: in a salt it's usually smaller, and in an alloy it also counts how the atoms share the space.", "Our own script averages the atoms' charges, and gives any maximum of the density on a bond between two like atoms of a non-metal or metalloid to those atoms.", "Electrons between the atoms, as in an electride, count as an atom's unless the density has a maximum there.", "The values leave out spin–orbit coupling.", "The remaining notes are on the crystal's structure and ground state.", "r²SCAN+rVV10 can give a metal moments that are too large, or that the real one lacks, and can choose the wrong order."], "caution": "The crystal's structure or ground state is in some doubt; see the notes after the results.", "structure": {"cell": {"a": 13.337, "b": 16.524, "c": 7.938}, "sites": [["Ba", "4a", 0, 0.0457, 0], ["Ba", "4a", 0, 0.2121, 0.4451], ["Ba", "8b", 0.1464, 0.2573, 0.9882], ["Ba", "8b", 0.1529, 0.4841, 0.4431], ["Sb", "4a", 0, 0.3772, 0.7219], ["Sb", "8b", 0.1792, 0.1049, 0.6746], ["O", "4a", 0, 0.1843, 0.1249]], "relaxed_in": "r²SCAN+rVV10", "starting_structure": "a calculated one from the Alexandria database"}, "values": {"mean_charges_e": {"Ba": 1.25, "Sb": -2.01, "O": -1.48}, "charges_of_unlike_sites_e": {"Ba1": 1.33, "Ba2": 1.28, "Ba3": 1.28, "Ba4": 1.17, "Sb1": -2.12, "Sb2": -1.95}, "mean_basin_volumes_Å3": {"Ba": 35.4, "Sb": 67.6, "O": 21.9}}, "ground_state": {"method": "r²SCAN+rVV10", "program": "our DFT code", "energy_above_hull_meV_per_atom": 118, "magnetic_order": "ferromagnetic", "kind_of_order_is_decided_in_this_method": false}, "notes_on_the_results": {"notes": ["The remaining notes are on the crystal's structure and ground state.", "The magnetic order is undecided, since a rougher run with opposed spins, which are slight within the atomic spheres, ended near or below parallel spins and wasn't followed up."]}, "run_times": {"this_property": ["Our DFT code, r²SCAN+rVV10 single point with Bader charges (20 atoms, 120 k-points, spin-polarised): 3.5 min on 16 vCPUs (AMD EPYC)."]}}